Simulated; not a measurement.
{"formula": "Rb2MgCdF6", "space_group": "Fm-3m", "property": "spin–orbit splittings at the band edges", "method": {"name": "r²SCAN with spin–orbit coupling", "program": "dft", "known_error": "In our tests on 11 semiconductors with no atom heavier than tellurium, r²SCAN's split-off energies were typically 5% under the measured ones (in Carrier and Wei, arXiv:cond-mat/0403409), while its gaps are usually too narrow, and its spin splittings have had only one test against measurement (Sakano et al., arXiv:1205.3005)."}, "notes": ["The bands, and so the gap, were made self-consistent with spin–orbit coupling, with no atom moved.", "The crystal has an inversion, which with time reversal keeps every level twofold, so no band's spins are split.", "The remaining notes are on the crystal's structure and ground state.", "The gap of a halide in r²SCAN is typically 25 to 35% too narrow, by our tests."], "values": {"r²SCAN_gap_without_the_coupling_eV": 6.04, "r²SCAN_gap_with_the_coupling_eV": 6.03, "valence_top_at": "Γ", "conduction_bottom_at": "Γ", "valence_spin_splitting_meV": 0, "valence_spin_splitting_coefficient_α_eV_Å": 0, "conduction_spin_splitting_meV": 0, "conduction_spin_splitting_coefficient_α_eV_Å": 0}, "structure": {"cell": {"a": 8.447}, "sites": [["Rb", "8c", 0.25, 0.25, 0.25], ["Mg", "4a", 0, 0, 0], ["Cd", "4b", 0.5, 0.5, 0.5], ["F", "24e", 0.2364, 0, 0]], "relaxed_in": "r²SCAN", "starting_structure": "a calculated one from the Alexandria database"}, "ground_state": {"method": "r²SCAN", "program": "dft", "energy_above_hull_meV_per_atom": 0, "magnetic_order": "none"}, "notes_on_the_results": {"notes": ["Without the coupling, neither edge is a threefold level that lies clear of the other bands, so no split-off energy is given."]}, "run_times": {"this_property": ["r²SCAN+SOC single point with band energies (10 atoms, 4×4×4 k-mesh, with a search for the band edges over many further k-points): 6 s on 16 vCPUs (Intel Xeon)."]}}